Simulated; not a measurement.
{"formula": "Eu4OBr6", "space_group": "P6_3mc", "property": "magnetic ordering temperature, exchange couplings and magnons", "method": {"name": "r²SCAN+U (U = 5.4 eV on Eu) linear response, with a classical Monte Carlo", "program": "The DFT code and UppASD 6.0.2", "known_error": "It gave 0.5 to 2.9 times the measured one, and came within a quarter for none."}, "notes": ["The spins are turned slightly, with all the electrons free to relax, and the energy is mapped on E = −Σ J e·e over pairs of unit vectors, so a positive J favours parallel spins.", "The Curie–Weiss temperature is much rougher than an ordering temperature, and can have the wrong sign where couplings compete.", "A coupling's neighbours are the number of such pairs that an atom of its first site has, on average.", "With the same couplings, quantum spins S would have mean-field and Curie–Weiss temperatures (S + 1)/S times as large as these classical ones.", "The model leaves out the spins' dipolar energy, which matters where they order at a few kelvin.", "With a U the couplings and magnons may still be too strong. Classical spins order too low, which can hide that in the temperature.", "An element's sites are numbered as they come in the structure.", "The remaining notes are on the crystal's structure and ground state.", "r²SCAN can make the volume of a compound of divalent Eu 5% too small.", "r²SCAN puts europium's filled 4f states too high, so the real gap may be much wider than r²SCAN's.", "r²SCAN+rVV10 can choose the wrong magnetic order, or give one to a crystal that really has none."], "values": {"curie_temperature_K": 7.0, "mean_field_temperature_K": 14, "curie_weiss_temperature_K": 13, "model_keeps_the_order": true, "magnon_bandwidth_meV": 1.7, "spin_wave_stiffness_meV_Å2": 1.8, "exchange_stiffness_pJ_per_m": 0.07, "mean_spins_with_what_they_induce_μB": {"Eu1": 7.0, "Eu2": 7.0}, "chief_couplings": [{"pair": "Eu1–Eu2", "distance_Å": 3.81, "neighbours": 3, "J_meV": 1.15}, {"pair": "Eu1–Eu2", "distance_Å": 4.89, "neighbours": 3, "J_meV": 0.06}, {"pair": "Eu1–Eu2", "distance_Å": 4.94, "neighbours": 6, "J_meV": 0.06}, {"pair": "Eu2–Eu2", "distance_Å": 3.89, "neighbours": 2, "J_meV": 0.61}, {"pair": "Eu2–Eu2", "distance_Å": 5.02, "neighbours": 4, "J_meV": 0.12}, {"pair": "Eu1–Eu1", "distance_Å": 6.73, "neighbours": 6, "J_meV": 0.08}]}, "structure": {"cell": {"a": 9.734, "c": 7.421}, "sites": [["Eu", "2b", "1/3", "2/3", 0], ["Eu", "6c", 0.2002, 0.7998, 0.4151], ["O", "2b", "1/3", "2/3", 0.3149], ["Br", "6c", 0.1376, 0.8624, 0.028], ["Br", "6c", 0.4668, 0.5332, 0.7102]], "relaxed_in": "r²SCAN+rVV10", "starting_structure": "a measured one from the Crystallography Open Database"}, "ground_state": {"method": "r²SCAN+rVV10", "program": "dft", "energy_above_hull_meV_per_atom": 0, "magnetic_order": "ferromagnetic"}, "notes_on_the_results": {"notes": ["Europium's couplings are weak, so they can be sensitive to the PAW data, to the U, and to the orbitals on which that acts, which here are orthogonalised pseudo-atomic ones.", "In this calculation it is an insulator.", "All of one atom's couplings add up to: Eu1 +4.51, Eu2 +3.14 meV. The model fades them out between 7 and 14 Å, and each sum is of the faded ones, though the chief couplings are given whole.", "In the model this order is stable against every small turn, so no spiral, canting or other order lies lower.", "The magnons are from linear spin-wave theory without anisotropy. Their stiffness is the geometric mean of three principal values that run from 1.6 to 2.3 meV Å².", "The response is on a k-mesh of 36 points, with a smearing of 0.05 eV."]}, "run_times": {"this_property": ["r²SCAN+U single point (22 atoms, 36 k-points, spin-polarised, light settings): 56 s on 4 vCPUs (AMD EPYC).", "r²SCAN+U single point with exchange couplings (22 atoms, 36 k-points, spin-polarised): 15 min on 16 vCPUs (Intel Xeon).", "UppASD, classical Heisenberg Monte Carlo temperature scan with the model's ground state and spin waves (8 spins and 590 couplings per cell, supercells of some thousands of spins): 90 s on 2 vCPUs (AMD EPYC).", "Together these used 4.2 vCPU-hours."]}}